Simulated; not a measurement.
{"formula": "HfO2", "space_group": "P2_1/c", "property": "point defect", "of": {"defect": "interstitial Mg"}, "method": {"name": "r²SCAN supercell at one k-point, searched from several starting structures in PBEsol, corrected for its size, and set against HSE06's band edges, with the energies of the states that are stable or nearly so from a larger supercell of 144 atoms", "program": "VASP 6.6.1, with our DFT code for the band edges and the permittivity, and pydefect 0.10.1 for the correction", "known_error": "This sort of defect wasn't checked systematically, but donors' levels deeper than 0.1 eV were 0.4 eV from measured ones on average, and anion vacancies' 0.6 eV; formation energies were 0.5 eV off for Schottky and Frenkel pairs, nearly all in halides, and a like calculation of neutral oxygen vacancies was 0.8 eV off; those tests had no larger supercell."}, "notes": ["Charges from +2 to −2 were calculated, in a supercell of 72 atoms whose images lie 9.5 Å apart. There, at one mean-value k-point, away from Γ, VASP relaxed 24 defect structures with PBEsol, and then, with r²SCAN, the best at each charge that the defect held. A relaxation stops, often at its first step in the second functional, once it is predicted to gain under 4 meV more in the first or 8 meV in the second, and that gain is counted. One that runs out of steps may have up to 50 meV left. The size correction (after Kumagai and Oba) uses a static permittivity of 15 to 20 by axis.", "Only its likeliest places were calculated, so a lower one may have been missed. Only the nearest neighbours are listed, so longer bonds may be left out. HSE06 often makes so wide a gap too narrow, by a few tenths of an eV or, in the widest, by over 2 eV, so levels may lie further from one edge or both than is given, and one just inside the true gap may be missed. The edges' error also passes into the formation energies of charged states, and of those with a shallow or localised carrier.", "The remaining notes are on the crystal's structure and ground state.", "The gap in r²SCAN is typically 20 to 30% too narrow, by our tests."], "caution": "Some of these results are doubtful; see the notes after them.", "values": {"host_band_gap_eV": 5.69, "stable_charges": [2, 1], "further_charges_may_be_stable": true, "transition_levels": [{"charges": "+2/+1", "above_valence_band_eV": 4.82, "below_conduction_band_eV": 0.87, "kind": "electron localised at the defect"}], "formation_energy_with_fermi_level_at_valence_band_top_eV": {"+2": -5.56, "+1": -0.75}, "formation_energy_with_fermi_level_in_mid_gap_eV": 0.12, "growth_for_these_energies": {"favours_the_defect": "most", "chemical_potentials_from_elements_at_0_K_eV": {"Mg": -0.27}, "in_equilibrium_with": ["solid Hf₆O (structure by analogy)", "solid MgO from the Materials Project"]}, "unpaired_electrons": {"+2": 0, "+1": 1}, "capture_of_a_carrier": {"charge_before": 1, "captures": "hole", "zero_phonon_line_eV": 4.82, "relaxation_energy_eV": 0.89, "mean_phonon_energy_meV": 67, "huang_rhys_factor": 13.3, "classical_barrier_to_nonradiative_capture_eV": 4.33, "emission_peak_if_radiative_eV": 3.93, "emission_width_at_300_K_eV": 0.62}}, "structure": {"cell": {"a": 5.115, "b": 5.181, "c": 5.296, "beta": 99.48}, "sites": [["Hf", "4e", 0.2238, 0.0419, 0.2918], ["O", "4e", 0.0519, 0.7424, 0.5216], ["O", "4e", 0.4302, 0.1667, 0.6556]], "relaxed_in": "r²SCAN", "starting_structure": "a measured one from the Crystallography Open Database"}, "ground_state": {"method": "r²SCAN", "program": "our DFT code", "energy_above_hull_meV_per_atom": 0, "magnetic_order": "none"}, "notes_on_the_results": {"notes": ["Aligned by the mean electrostatic potential, HSE06's valence-band top lies 0.69 eV below r²SCAN's, and its conduction-band bottom 0.45 eV above r²SCAN's, whose gap is 4.55 eV with the supercell's settings. These values leave out spin–orbit coupling, which hardly changes the ground state's gap. Unless it is said below, a deep level stays put while those edges move, so its depth changes by that edge's shift.", "With r²SCAN, VASP also relaxed the states that are stable or nearly so in a larger supercell, of 144 atoms whose images lie 12.4 Å apart, and corrected them likewise. That changed their energies by −0.06 eV at +2, −0.02 eV at +1, +0.02 eV at +1 with the electron trapped, +0.04 eV at +1 with the electron trapped in another way, −0.07 eV at 0, +0.09 eV at −1 and +0.18 eV at −2. The results include those changes, while the structures, the relaxation that follows a capture and any other state's energy are the first cell's. Counting from the valence-band top, the first cell alone gave (+2/+1) at 4.73 eV; (+1/−1) unsettled at 5.20 eV. Not all of that is settled.", "At the level (+2/+1) the electron is localised on a single Hf (one with 7 O neighbours). Its energy is taken from the orbital that it fills, in the distorted cell with that orbital empty, since r²SCAN would spread it out, and moves with the conduction-band bottom from r²SCAN to HSE06. It isn't clear whether one of its orbitals shifts with a band edge from r²SCAN to HSE06, which leaves its level (−1/−2) unsettled.", "At a charge of +2, it has 5 O at 1.91 to 2.10 Å. At a charge of −1, with one unpaired electron and 75% of the atoms' spin on two Hf, it has 5 O at 1.94 to 2.05 Å. At a charge of −2, it has 5 O at 1.94 to 2.06 Å. At a charge of +1 the defect has the localised electron. 52% of its orbital is on one Hf, with 19% in all on two more Hf nearby. The first Hf's 7 bonds to O, of 2.02 to 2.31 Å, lengthen by between 0.01 and 0.11 Å.", "At a charge of 0 it or the atoms near it can rearrange, but the best such structure that was found misses being stable by 0.02 eV where it comes nearest: it has 4 O at 1.88 to 2.14 Å.", "From its element at 0 K, whatever else that would form, it costs 0.27 eV less.", "At a charge of +1 the defect can capture a hole from the valence-band top, which frees 4.82 eV. The atoms then move, by 2.0 amu^½ Å in mass-weighted distance, and give 0.89 eV to phonons, so the emission peaks at 3.93 eV. Of that relaxation, 0.32 eV is the correction for the cell's size, mostly for the ions' polarisation beyond it. The motion and its forces are only those within the cell. By the forces that set off that motion, the phonons' mean energy is 67 meV, and so the Huang–Rhys factor is 13. That makes the band 0.57 eV wide at half its height in the cold, and 0.62 eV at 300 K. The two states' parabolas cross 4.3 eV up, which is the classical barrier to capture without light. Any error in HSE06's gap passes into these energies. Stiff modes rule the phonons' mean energy, so the Huang–Rhys factor is a lower bound. The hole is taken from its band's edge, though by this method it first traps itself in this crystal, by 0.40 eV, which would lower the zero-phonon line by as much. In our tests in GaN, this method's emission peaks were 0.15 to 0.9 eV too low.", "At a charge of −1 or −2 the defect has more electrons than its kind usually holds. The extra electrons may be trapped on the host's atoms beside it, and no run shows whether they would be lower if trapped far away.", "The energy at a charge of −2 turns on whether one of its orbitals shifts with a band edge from r²SCAN to HSE06, so neither that nor its levels are settled. A charge more negative than 0 would be unusual for this defect, and isn't counted. Whether a charge more negative than +1 is stable isn't known, since that turns on an energy that this method can't give.", "These numbers aren't settled, and are only for information. With the Fermi level at the valence-band top, the formation energy came out at 4.51 eV at a charge of 0, 9.72 eV at −1 and 15.17 eV at −2. Counted from the valence-band top, the runs put the level (+1/−1) at 5.23 eV and the level (−1/−2) at 5.45 eV.", "O₂ is taken as no richer than at 1000 K and 1 bar, and all else is at 0 K. With the Fermi level less than 2.78 eV above the valence-band top its energy is below zero, so it would form until it had pushed the Fermi level back.", "The functionals r²SCAN, HSE06 and DD-RSH-CAM agree that this defect can turn positive (a donor level), but not on its charges: in r²SCAN it is stable at a charge of +2 and +1; in HSE06 and DD-RSH-CAM at +2, +1 and 0. A level counts here however deep it is, and needn't dope the crystal. In r²SCAN a state at a disputed charge isn't counted, so that difference may not be real. Further charges may be stable in each. Of the levels that can be compared, (+2/+1) differs most: r²SCAN, HSE06 and DD-RSH-CAM put it 85%, 90% and 85% of the way up their gaps, and differ by 5% of the gap. These results aren't independent: each hybrid starts from r²SCAN's structures and spins and tries no other charge, and r²SCAN takes HSE06's band edges.", "Across a series of dopants between the atoms in this crystal, r²SCAN, HSE06 and DD-RSH-CAM agree on the trend of the levels that all three give as values. Among 7 dopants, 33 pairs of those levels have the same charges and lie at least 5% of the gap apart in some functional, and all three put 33 of these pairs in the same order. That leaves out any level that one of them doesn't settle, on which they may agree less. On whether a dopant can turn positive, negative, both or neither anywhere in the gap, they agree for 6 of the 6 whose stable charges all three give."]}, "run_times": {"this_property": ["Our DFT code, r²SCAN single point (12 atoms, 72 k-points): 15 s on 4 vCPUs (Intel Xeon).", "Our DFT code, HSE06 single point with band energies (12 atoms, 40 k-points, bands at 5 k-points): 63 s on 16 vCPUs (Intel Xeon).", "Our DFT code, r²SCAN single point with band energies (12 atoms, 126 k-points, bands at 4 k-points): 15 s on 4 vCPUs (Intel Xeon).", "Our DFT code, r²SCAN DFPT Γ-point phonons, permittivity and Born charges with their ground state (12 atoms, 72 k-points, further k-points of its own for the field's response): 29 s on 16 vCPUs (Intel Xeon).", "pydefect, finite-size charge corrections, 36 runs: 2 to 4 s each on 4 vCPUs (AMD EPYC), summing to 99 s.", "Its runs, timed or not, include those on the perfect crystal, and any on an element, but not those behind its hull of competing phases."]}}